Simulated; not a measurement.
{"formula": "Na2PbNp3S8", "space_group": "R3m", "property": "magnetic ground state among collinear orders", "method": {"name": "r²SCAN+rVV10", "program": "dft", "known_error": "On compounds of Ce, Yb and the actinides in our tests, it told rightly whether a magnet has a net moment or is an antiferromagnet in 29 of 41, and gave moments to 30 of 43 that have no magnetic order."}, "notes": ["The moments are spins alone, and a site's is that within a sphere whose radius is about 0.4 of its atom's shortest bond.", "A label such as S1 counts that element's sites, in the structure's order.", "The values with spin–orbit coupling rest on a further run, with no atom moved and the spins started along c. All the others leave it out. A small change in an actinide's spin doesn't show that the coupling matters little.", "A partly filled 5f shell has several states in r²SCAN, and a calculation can end in one that is up to 0.1 eV per atom above the lowest, with another gap and another ranking of the magnetic orders.", "The moments on neptunium are the spins alone, without the orbital moment, which opposes the spin and is usually as large or larger. The real moments on neptunium, and their order, may be quite different, or they may vanish.", "The fillings of the 5f orbitals in these states weren't compared, so some of the difference between them may not be a coupling of the spins.", "r²SCAN puts the filled 5f levels of neptunium too high and the empty ones too low, so the real gap may be much wider than r²SCAN's.", "With spin–orbit coupling a gap in r²SCAN+rVV10 is usually too narrow, so it needn't be nearer the real one than the gap without."], "caution": "Some of these results are doubtful; see the notes after them.", "structure": {"cell": {"a": 8.178, "c": 20.048}, "sites": [["Na", "3a", 0, 0, 0], ["Na", "3a", 0, 0, 0.3764], ["Pb", "3a", 0, 0, 0.6143], ["Np", "9b", 0.1689, 0.8311, 0.8293], ["S", "3a", 0, 0, 0.2356], ["S", "3a", 0, 0, 0.7599], ["S", "9b", 0.1533, 0.8467, 0.0928], ["S", "9b", 0.1838, 0.8162, 0.5697]], "relaxed_in": "r²SCAN+rVV10", "starting_structure": "a calculated one from the Alexandria database"}, "values": {"magnetic_order": "antiferromagnetic", "kind_of_order_is_decided_in_this_method": true, "net_moment_μB_per_formula_unit": 0.0, "site_moments_μB": {"Np": [2.93, -2.93], "S1": [0.06, -0.06], "S3": [0.07, -0.07], "S4": [0.07, -0.07, 0.0]}, "with_spin_orbit": {"sizes_of_spin_moments_μB": {"Np": 2.76}}, "without_it_on_the_same_k_points": {"sizes_of_spin_moments_μB": {"Np": 2.93}}, "list_of_orders": [{"order": "the ground state's order (spins opposed in none of the Np–Np pairs at 4.03 Å, 2/3 at 4.15 Å, 2/3 at 7.08 Å and 1/3 at 7.10 Å)", "energy_meV_per_magnetic_atom": -129}, {"order": "spins opposed in none of the Np–Np pairs at 4.03 Å, 2/3 at 4.15 Å, 2/3 at 7.08 Å and 2/3 at 7.10 Å", "energy_meV_per_magnetic_atom": -129}, {"order": "spins opposed in 2/3 of the Np–Np pairs at 4.03 Å, none at 4.15 Å, 2/3 at 7.08 Å and 1/3 at 7.10 Å", "energy_meV_per_magnetic_atom": -123}, {"order": "spins opposed in 2/3 of the Np–Np pairs at 4.03 Å, none at 4.15 Å, 2/3 at 7.08 Å and 2/3 at 7.10 Å", "energy_meV_per_magnetic_atom": -122}, {"order": "parallel spins", "energy_meV_per_magnetic_atom": 0}]}, "ground_state": {"method": "r²SCAN+rVV10", "program": "dft", "energy_above_hull_meV_per_atom": 100}, "notes_on_the_results": {"notes": ["By their coarse meshes of k-points, the list's energies can be several meV off.", "Spins are parallel out to 4.03 Å, and opposed in 2/3 of the Np–Np pairs at 4.14 Å. The spins form (101) layers 3.4 Å apart, two up and two down.", "This is the lowest state found from ten collinear starts. The list's distances and energies, per Np, are from rougher runs with fewer k-points, on the structure relaxed from parallel spins. With the two compared states relaxed and with the full k-points, this state lies 84 meV per Np below parallel spins. The list leaves out further states, from −116 up."]}}